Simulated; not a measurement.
{"formula": "Cs2CdSn3Se8", "space_group": "P2_12_12_1", "property": "point defect", "of": {"defect": "Cd on Sn's site", "site": ["Sn", "4a", 0.2341, 0.4258, 0.9847]}, "method": {"name": "HSE06 supercell at one k-point, with the atoms held where r²SCAN+rVV10 left them after a search in PBEsol, and corrected for its size", "program": "VASP 6.6.1, with our DFT code for the band gap and the permittivities, and pydefect 0.10.1 for the correction", "known_error": "This sort of defect wasn't checked systematically, but donors' levels deeper than 0.1 eV were 0.3 eV from measured ones on average, and anion vacancies' 0.5 eV; it binds localised holes less deeply than our study in r²SCAN, by up to 2 eV in the widest gaps."}, "notes": ["Charges from +2 to −2 were calculated, in a supercell of 112 atoms whose images lie 15.0 Å apart. There, at one mean-value k-point, away from Γ, VASP relaxed 20 defect structures with PBEsol, and then, with r²SCAN+rVV10, the best at each charge that the defect held. A relaxation stops, often at its first step in the second functional, once it is predicted to gain under 4 meV more in the first or 8 meV in the second, and that gain is counted. One that runs out of steps may have up to 50 meV left. The size correction (after Kumagai and Oba) uses a static permittivity taken as 7.8 to 11.7 by axis. In our DFT code's perturbation theory with r²SCAN a polar vibration is too near zero in frequency to fix the permittivity, and that vibration is taken as real and very soft. Of three sites it is on the one that is lowest at a charge of −2, by 0.06 and 0.22 eV in PBEsol. Its other charges were started only there, and on another site its levels may differ.", "This Cd has no valence electron left to give once the defect's charge is −2, so at 0 and +2 the further holes are on the host's atoms. Only the nearest neighbours are listed, so longer bonds may be left out.", "The remaining notes are on the crystal's structure and ground state.", "The gap in r²SCAN+rVV10 is typically 20 to 30% too narrow, by our tests."], "structure": {"cell": {"a": 7.962, "b": 12.67, "c": 18.559}, "sites": [["Cs", "4a", 0.2442, 0.1844, 0.1565], ["Cs", "4a", 0.249, 0.8787, 0.0499], ["Cd", "4a", 0.0169, 0.9978, 0.3461], ["Sn", "4a", 0.0077, 0.479, 0.6535], ["Sn", "4a", 0.2341, 0.4258, 0.9847], ["Sn", "4a", 0.2393, 0.4433, 0.3231], ["Se", "4a", 0.0088, 0.1163, 0.9499], ["Se", "4a", 0.0151, 0.107, 0.7376], ["Se", "4a", 0.0253, 0.8751, 0.2298], ["Se", "4a", 0.0337, 0.8682, 0.4587], ["Se", "4a", 0.2358, 0.6323, 0.1588], ["Se", "4a", 0.2352, 0.6239, 0.9542], ["Se", "4a", 0.2411, 0.8596, 0.8506], ["Se", "4a", 0.2411, 0.6418, 0.3546]], "relaxed_in": "r²SCAN+rVV10", "starting_structure": "a measured one from the Crystallography Open Database"}, "values": {"host_band_gap_eV": 2.02, "stable_charges": [2, 0, -2], "further_charges_may_be_stable": true, "transition_levels": [{"charges": "+2/0", "above_valence_band_eV": 0.62, "below_conduction_band_eV": 1.4}, {"charges": "0/-2", "above_valence_band_eV": 1.36, "below_conduction_band_eV": 0.66}]}, "ground_state": {"method": "r²SCAN+rVV10", "program": "our DFT code", "energy_above_hull_meV_per_atom": 0, "magnetic_order": "none"}, "notes_on_the_results": {"notes": ["VASP then ran HSE06 on five of the defect's structures and on the perfect cell, with the atoms held. Those are the states that were stable in r²SCAN or might become so, and the hybrid hasn't tested any other charge. The valence-band top is the perfect cell's highest level, moved by r²SCAN's step from its k-point to the true top, and the gap of 2.0 eV is HSE06's by our DFT code. These values leave out spin–orbit coupling, which narrows the ground state's gap by 0.08 eV.", "As the Fermi level rises through the gap, the defect's charge goes from +2 to 0, then −2. (+2/0) lies 0.62 eV above the valence-band top and 1.40 eV below the conduction-band bottom. It takes more than one electron at once, and there the charge +1 lies at most 0.62 eV higher (which is what a free hole adds to the charge of 0), so the size of any negative U isn't known. (0/−2) lies 1.36 eV above the valence-band top and 0.66 eV below the conduction-band bottom. It takes more than one electron at once (negative U), and there the charge −1 lies 0.20 eV higher.", "Counting from the valence-band top, the study from r²SCAN+rVV10's energies, in the same gap, has (+2/0) at 0.51 eV; (0/−1) at 1.16 eV; (−1/−2) at 1.30 eV. That study's energy at a charge of −1 isn't plain r²SCAN's, whose self-interaction tends to spread a carrier. The trapped hole's energy is taken from its orbital, as calculated in the same structure without that carrier.", "At a charge of −2, it has 4 Se at 2.59 to 2.73 Å, where Sn had 4 Se at 2.49 to 2.57 Å. At a charge of 0, it has 3 Se at 2.53 to 2.62 Å, where Sn had 4 Se at 2.49 to 2.57 Å (of which 1 Se is now 4.10 Å away), and lies 0.6 Å off the site, and one Se atom has moved 1.0 Å away from the defect's site, and two Se have formed a bond of 2.37 Å. At a charge of +2, it has 3 Se at 2.56 to 2.66 Å, where Sn had 4 Se at 2.49 to 2.57 Å (of which 2 Se are now 3.39 to 3.67 Å away), and lies 1.6 Å off the site, and one Se atom has moved 1.4 Å towards the defect's site, and two Se have formed a bond of 2.38 Å.", "With self-interaction taken out, the study in r²SCAN traps a hole 1.30 eV from the valence-band top, at a charge of −1. Methods can differ by half an eV or more on such a carrier, even on one structure."]}, "run_times": {"this_property": ["Our DFT code, r²SCAN single point, 2 runs (56 atoms): 22 s (6 k-points) and 2.6 min (24 k-points) on 16 vCPUs.", "Our DFT code, r²SCAN single point with band energies, 3 runs (56 atoms, 6 k-points): from 2.4 min (bands at 27 k-points) to 6.4 min (bands at 14 k-points) on 16 vCPUs (Intel Xeon), summing to 13 min.", "Our DFT code, HSE06 single point with band energies (56 atoms, 4 k-points, bands at 1 k-point): 24 min on 32 vCPUs (Intel Xeon).", "Our DFT code, r²SCAN single point with band energies (56 atoms, 18 k-points, bands at 4 k-points): 55 s on 16 vCPUs (AMD EPYC).", "Our DFT code, r²SCAN DFPT Γ-point phonons, permittivity and Born charges with their ground state (56 atoms, 12 k-points, 24-point k-mesh for the density and further k-points of its own for the field's response): 31 min on 16 vCPUs (AMD EPYC).", "pydefect, finite-size charge corrections, 32 runs: 2 to 9 s each on 4 vCPUs, summing to 92 s.", "Its runs, timed or not, include those on the perfect crystal, and the semilocal search for the defect's structures."]}}